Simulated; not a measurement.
{"property": "binding of a point defect to a dislocation", "host": "Si", "host_structure": "diamond-cubic", "dislocation": "Frank partial of vacancy type", "burgers_vector": "1/3⟨111⟩, 3.14 Å long", "line": "⟨110⟩", "fault_plane": "{111}", "form": "5/7 ring, with every atom fourfold (rings as seen along the line), which in r²SCAN lies 0.07 eV/Å above the lowest form found", "defect": "interstitial V", "series": ["Interstitials at the Frank partial of vacancy type in Si, by defect", "Interstitial V at the dislocations of Si, by dislocation", "Interstitial V at the Frank partial of vacancy type in diamond-cubic elements, by host"], "definition": "The defect's energy in the perfect crystal less that at its best place found at the core, each over the same cell without it, so that a positive value means attraction. The defect is defined by the atoms added and removed, and may take any shape. The main value has the Fermi level at the middle of each method's own gap, and on each side the charge that HSE06 makes stable there, among those found. The cores' own bands keep their filling.", "cell": "A periodic cell of 616 atoms, 15.4 Å long along the line, has two straight dislocations of opposite sign, joined by a ribbon of intrinsic stacking fault. Each lies 16 Å from the nearest other, and the cell was strained to cancel its mean stress, except along the line. One dislocation takes the defect.", "method": "Plane-wave PAW DFT in our DFT code, at 0 K, with no vibrations or spin–orbit coupling. Every run has a cutoff of 330 eV (the middle of its fade, and below the program's default for many elements) and Gaussian smearing of 0.01 eV. r²SCAN relaxed the structures, at its own lattice. The values in HSE06 and a dielectric-dependent r²SCAN hybrid (8.5% exact exchange, which is 1/ε∞ in r²SCAN) are single points on those. Each supercell's energy follows our DFT code's search for lower electronic states, magnetic ones included. The reference is a perfect supercell of 576 atoms with the same length along the line. Forces are under 0.02 eV/Å, at the k-point (¼, ¼, ¼). Charged cells have Kumagai and Oba's correction, with r²SCAN's static permittivity (a mean of 11.7), and the two cells are aligned by the potential at the atoms farthest from the cores. A charge counts only where our own test finds its carriers bound to the defect, and not spread through the cell or along a core. A carrier that only a hybrid's own relaxation would trap is missed.", "search": "At the core the learned potential PET-OMat made 96 relaxations, from unlike hollows and other places and from random leaps. At each charge of the main search another learned potential relaxed 76 starts. In 184 more in all, the interstitial had changed places with a near atom. DFT relaxed 25 structures: the lowest of those, and at other charges its own lowest. The perfect crystal was searched likewise, with 3 in DFT.", "known_errors": "This kind of calculation missed its small check against measurements. In Si, r²SCAN binds neutral O 44% and neutral B 90% more strongly than measured, and neutral Au 53% more weakly, though measurements average over sites. A weaker check of sites, mostly against images of nitride alloys, passed with 9 of 10: in eight cases in GaN, AlN and diamond (four from one experiment) r²SCAN puts the solute on the observed side of the core, as its size alone would, and in GaN it picks the dislocation that gathers more Al, but not the one that gathers more Mg. Binding energies in other hosts, and the charge levels, are unchecked. In 15 repeats, a cell with 1.8 times the atoms changed r²SCAN's binding by 0.025 eV (3%) on average, and by up to 0.08 eV (20%) for a charged dopant in GaAs. In 5, a longer line changed it by 0.016 eV (1%) on average. In 29 random cases, two searches from different seeds, one twice as wide and neither with exchanges of atoms, gave main values within 0.05 eV in 25. For a vacancy and an interstitial in SiC they differed by 0.6 and 0.7 eV (19 and 66%). In 6 cases the energy at some charge differed by over 0.1 eV, so the other charges and the levels are less sure. On 67 bindings in 14 semiconductors, r²SCAN in VASP differed by 0.024 eV (2%) on average, and at most by 0.18 eV (43%), for Cu in InP. That leaves out five in which VASP ended in another spin state, and those in which it gave no value. In 58 tests of r²SCAN, PBEsol and RPBE on small cells, these settings gave forces within 0.5% of those at 600 eV with the default cores.", "charge": {"at_the_core": 1, "in_the_perfect_crystal": 1}, "binding_energy_eV": {"r²SCAN": 0.72, "HSE06": 0.61, "dielectric-dependent r²SCAN hybrid": 0.65}, "agreement": "All find attraction. They span 0.11 eV, or 17% of their mean size.", "by_charge": {"+3": {"r²SCAN at the core": "leaves holes in a band", "r²SCAN in the perfect crystal": "not calculated"}, "+2": {"r²SCAN at the core": "10 Si at 2.37–2.73 Å, 3.0 μB", "r²SCAN in the perfect crystal": "10 Si at 2.47–2.76 Å, 3.0 μB", "binding_eV": {"r²SCAN": 0.52, "HSE06": 0.47}}, "+1": {"r²SCAN at the core": "7 Si at 2.32–2.84 Å, 2.0 μB", "r²SCAN in the perfect crystal": "10 Si at 2.47–2.75 Å, 4.0 μB", "binding_eV": {"r²SCAN": 0.72, "HSE06": 0.61}}, "0": {"r²SCAN at the core": "7 Si at 2.33–2.75 Å, 1.0 μB", "r²SCAN in the perfect crystal": "10 Si at 2.48–2.73 Å, 5.0 μB", "binding_eV": {"r²SCAN": 1.03, "HSE06": 1.01}}, "−1": {"r²SCAN at the core": "leaves electrons in a band", "r²SCAN in the perfect crystal": "not calculated"}}, "charge_levels": {"about": "Transitions between the charges that count, in eV above the perfect crystal's valence edge, so with no shallow, hydrogen-like ones. HSE06 has only the charges that r²SCAN makes stable, or nearly so, in or near its gap, at the core or in the crystal. The core's are given only within the window in which the clean core stays neutral, as judged by the clean array's bands and by opening a bond to trap two carriers.", "r²SCAN": {"crystal's_gap": 0.77, "in_the_perfect_crystal": {"+2/+1": 0.21, "+1/0": 0.57}, "window": [0.15, 0.54], "at_the_core": {"+1/0": 0.26}, "binding_eV_with_the_Fermi_level_at_the_window's_ends": [0.66, 0.99]}, "HSE06": {"crystal's_gap": 1.15, "in_the_perfect_crystal": {"+2/+1": 0.44, "+1/0": 1.0}, "window": [0.17, 0.92], "at_the_core": {"+2/+1": 0.29, "+1/0": 0.6}, "binding_eV_with_the_Fermi_level_at_the_window's_ends": [0.47, 0.94]}}, "by_place": {"about": "r²SCAN's binding at each unlike place that it relaxed, with the charge +1 there and in the perfect crystal.", "columns": ["x from the core's middle (Å)", "y", "the clean site's volume (% over the crystal's)", "nearest atoms", "binding (eV)"], "rows": [[1.1, -2.0, 4.8, "7 Si at 2.32–2.84 Å, with 2 μB, for 4 in the crystal", 0.72], [1.3, 1.1, 2.8, "8 Si at 2.38–2.94 Å, with 2 μB, for 4 in the crystal", 0.66], [0.5, 2.1, 0.3, "9 Si at 2.37–2.92 Å, with 2 μB, for 4 in the crystal", 0.59], [1.2, 1.1, 2.8, "7 Si at 2.33–2.74 Å, with 0 μB, for 4 in the crystal", 0.58], [1.5, 1.3, 2.8, "9 Si at 2.50–3.04 Å", 0.55], [1.2, -0.9, 1.1, "7 Si at 2.41–2.75 Å, with 2 μB, for 4 in the crystal", 0.51], [1.3, 1.2, 2.8, "8 Si at 2.40–2.91 Å", 0.5], [-4.2, -0.6, -8.0, "10 Si at 2.35–2.76 Å, with 2 μB, for 4 in the crystal", 0.38], [-1.9, 2.0, -5.4, "10 Si at 2.36–2.81 Å, with 2 μB, for 4 in the crystal", 0.28], [0.6, 0.2, 0.5, "6 Si at 2.25–2.68 Å, with 0 μB, for 4 in the crystal", 0.14]]}, "structures_in_r²SCAN": {"about": "Of the main states. Atoms are given in Å from the guest, with z along the line, and at the core y normal to {111}. The crystal's nearest neighbours are 2.36 Å apart. An interstitial's clean site is the six nearest atoms of the clean cell. A Löwdin charge depends on its basis, and suits only a comparison of the two places.", "clean_core": {"period_ang": 3.85, "in_7.70_ang_of_line": {"rings_of_3_4_5_or_7_atoms": {"5": 4, "7": 6}, "atoms_without_their_four_usual_neighbours": {}}, "shortest_and_longest_bonds_ang": {"Si–Si": [2.26, 2.56]}, "least_and_greatest_bond_angle_deg": [85, 134]}, "at_the_core": {"ang_from_the_core's_middle": 2.3, "side": "away from the extra half-plane (stretched)", "clean_site's_Voronoi_volume_percent_over_the_crystal's": 4.8, "electron's_potential_energy_at_the_clean_site_over_the_far_atoms'_eV": -0.26, "nearest_atoms": "7 Si at 2.32–2.84 Å", "host_atoms_that_moved_over_0.3_bonds": 0, "Lowdin_charge_e": 0.6, "moment_added_to_the_cell_muB": 2.0, "guest's_Hirshfeld_moment_muB": 1.76, "charge_correction_eV": 0.06, "atoms": ["V 0.00 0.00 0.00", "Si 0.69 1.48 1.65", "Si 0.34 -1.60 1.87", "Si -1.40 2.03 0.44", "Si 0.40 -1.55 -1.99", "Si 0.54 1.17 -2.26", "Si 1.63 -2.19 -0.05", "Si 1.67 2.27 -0.36", "Si -2.90 0.13 0.26", "Si -2.79 -2.20 0.12", "Si -1.65 -2.81 -1.84", "Si -1.67 -2.86 2.04", "Si 3.79 -1.11 -0.09", "Si 3.86 1.34 -0.18", "Si -1.45 1.95 -3.29", "Si -2.09 3.24 -1.48"]}, "in_the_perfect_crystal": {"nearest_atoms": "10 Si at 2.47–2.75 Å", "host_atoms_that_moved_over_0.3_bonds": 0, "Lowdin_charge_e": 0.61, "moment_added_to_the_cell_muB": 4.0, "guest's_Hirshfeld_moment_muB": 2.41, "charge_correction_eV": 0.07, "atoms": ["V 0.00 0.00 0.00", "Si -1.17 0.83 2.02", "Si -1.17 0.83 -2.02", "Si 0.00 -2.47 0.00", "Si 2.33 0.82 0.00", "Si 1.12 1.58 1.94", "Si -1.12 -1.58 -1.94", "Si -1.12 -1.58 1.94", "Si 1.12 1.58 -1.94", "Si 2.25 -1.59 0.00", "Si -2.25 1.59 0.00"]}}, "run_times": ["r²SCAN relaxation of the host alone in the dipole's cell, with a search for lower electronic states, in our DFT code (616 atoms): 462 s on 32 vCPUs (AMD EPYC).", "a search of a defect's sites and shapes, with the learned potential PET-OMat, 2 runs (576 to 616 atoms): 184 to 407 s each on 16 vCPUs (AMD EPYC).", "r²SCAN relaxation of the defect in the dipole's cell, with a search for lower electronic states, in our DFT code, 25 runs (617 atoms): 53 to 91 s each on one H100.", "relaxations with a learned potential, and not DFT, 16 runs (577 to 617 atoms): 2 to 31 s each on one shared H100.", "r²SCAN relaxation of the host after the guest has left, in the dipole's cell, with a search for lower electronic states, in our DFT code (616 atoms): 29 s on one H100.", "HSE06 single point of the defect in the dipole's cell, with a search for lower electronic states, in our DFT code, 4 runs (617 atoms): 78 to 174 s each on one H100.", "HSE06 single point of the host alone in the dipole's cell, with a search for lower electronic states, in our DFT code (616 atoms): 51 s on one H200.", "r²SCAN relaxation of carriers that the clean core traps, in the dipole's cell, with a search for lower electronic states, in our DFT code, 2 runs (616 atoms): 401 to 707 s each on 32 vCPUs (AMD EPYC).", "dielectric-dependent r²SCAN hybrid single point of the defect in the dipole's cell, with a search for lower electronic states, in our DFT code (617 atoms): 180 s on one H100.", "dielectric-dependent r²SCAN hybrid single point of the host alone in the dipole's cell, with a search for lower electronic states, in our DFT code (616 atoms): 67 s on one H200.", "r²SCAN relaxation of the host alone in the perfect supercell, with a search for lower electronic states, in our DFT code (576 atoms): 321 s on 32 vCPUs (AMD EPYC).", "r²SCAN relaxation of the defect in the perfect supercell, with a search for lower electronic states, in our DFT code, 3 runs (577 atoms): 47 to 80 s each on one H100.", "HSE06 single point of the defect in the perfect supercell, with a search for lower electronic states, in our DFT code, 3 runs (577 atoms): 63 to 423 s each on one H100.", "HSE06 single point of the host alone in the perfect supercell, with a search for lower electronic states, in our DFT code (576 atoms): 47 s on one H100.", "dielectric-dependent r²SCAN hybrid single point of the defect in the perfect supercell, with a search for lower electronic states, in our DFT code (577 atoms): 531 s on one H100.", "dielectric-dependent r²SCAN hybrid single point of the host alone in the perfect supercell, with a search for lower electronic states, in our DFT code (576 atoms): 56 s on one H200."]}